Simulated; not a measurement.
{"material": "amorphous SiO₂/largely crystalline HfO₂ with an oxide layer of 50% Ge and 50% Lu", "family": "dipole layers between amorphous silica and largely crystalline hafnia", "design": {"dopant": "Ge", "codopant": "Lu", "share": 50}, "added_cations_1e14_per_cm2": {"Ge": 3.63, "Lu": 3.63}, "method": "Learned potentials made this structure. NEP89 quenched the two films, and PET-MAD relaxed them, and then, with every mass set to 25 u, melted the middle of the stack at 5000 K, held it at 3200 K for 4.5 ps, cooled it to 1400 K in 9 ps and then to 100 K, and relaxed it. r²SCAN at 500 eV (PAW, Γ point, dipole correction) then relaxed it for up to 12 steps, towards 0.12 eV/Å. Atoms tagged 0 stayed where the potentials put them, and those tagged 2 moved as one body. The undoped stacks' and crystalline oxides' values were calculated beforehand in the DFT code, with the same PAW files. A threshold shift is the vacuum step of a blank, which is the same stack with a layer of HfO₂, less this stack's.", "check_against_measurements": "This method missed its check: for six elements, differences between mean shifts were 0.32 V off, where 0.25 was allowed and predicting no change gives 0.44. That supports a large change's direction, and not its size. The other quantities are unchecked. No measured shift was compared for Ge. No measured shift was compared for Lu.", "limits": "There is no silicon channel, gate metal or fixed charge, and the layer was put at the interface by hand. The potentials have no explicit long-range electrostatics. PET-MAD's energies favour large dipoles more than r²SCAN's do, so it probably exaggerates differences between layers. The slab's free faces can set its gap. The melt's height is fixed by an assumed volume for each oxide, which the added thickness mostly repeats.", "note": "This is one small glass. Its step scatters from glass to glass by 0.6 to 1.2 V, depending on the layer, so only the mean of many is a prediction. A state's shares are as the DFT code divides it among the atoms, and another division would give other shares.", "zero_of_the_shifts": "The blank only adds HfO₂ to HfO₂, which should shift nothing, yet its vacuum step lies 0.26 ± 0.05 V from that of the stack with no layer, for an unknown cause. So the zero of these shifts is unsure by about that much, and those from the blank were mostly more negative than the measured ones. This layer's mean shift is negative from the blank and positive from the stack with no layer, so the calculation doesn't show which way it moves a threshold.", "threshold_shift_of_all_cells_V": {"mean": -0.124, "standard_error": 0.075, "cells": 124, "mean_from_the_stack_with_no_layer": 0.142}, "r2SCAN": {"vacuum_step_hafnia_less_silica_eV": -2.079, "slab_gap_eV": 3.588, "highest_filled_state_shares": {"Si": 0.03, "O": 0.91, "Hf": 0.0, "Ge": 0.0, "Lu": 0.05}, "lowest_empty_state_shares": {"Si": 0.0, "O": 0.41, "Hf": 0.58, "Ge": 0.0, "Lu": 0.01}, "threshold_shift_V": 0.463, "largest_force_left_eV_per_angstrom": 0.082, "dopants": {"Ge": {"effective_coordination_number": 3.94, "oxygen_bond_angstrom": 1.751, "share_of_its_oxygens_on_Si": 0.44, "share_of_its_oxygens_on_Hf": 0.5}, "Lu": {"effective_coordination_number": 4.88, "oxygen_bond_angstrom": 2.199, "share_of_its_oxygens_on_Si": 0.26, "share_of_its_oxygens_on_Hf": 0.68}}, "Si_O_Si_bridges": 41, "oxygens_on_one_Si": 14, "O_O_bonds": 0}, "structure_from_the_learned_potentials": {"cell_angstrom": [10.5, 10.5, 29.0], "elements": "Si O Si O O O O O O Si O O O O Si Si O Si O Si O O O O Si O Si Si O O Si O O Si Si Si O O O Si O Si O O O Si Si Si Si O O O O O O O O O O O Si Si O O Si O O Si O O O O Hf O O O O O O O O O O O Hf Hf Hf O Hf O O O O O Hf Hf O O Hf O Hf O O O Hf O O O O Hf Hf O O Hf O O O O Hf Hf O O Hf Hf O O Hf O O Hf O O O Hf Hf O O O Hf O Hf O Hf O Ge Ge Lu O O O O Ge O O O O Ge O O O Lu O Lu Lu O O", "tags": "1110101011001010111000011000011000001001101011011110011011100010000111001111212221121112122211122121222212112221222121112112111221111221122122221111111111111111111111", "positions_angstrom": [[3.338, 8.19, 11.638], [10.042, 1.415, 10.184], [2.006, 4.443, 13.571], [9.895, 1.526, 6.144], [8.102, 1.297, 11.872], [2.95, 8.216, 5.422], [2.657, 4.012, 12.133], [3.954, 6.67, 8.847], [9.758, 10.096, 14.072], [0.299, 10.394, 15.282], [7.539, 0.433, 5.376], [5.524, 9.154, 5.347], [1.82, 7.55, 11.555], [8.316, 4.594, 7.788], [7.441, 10.365, 11.556], [4.426, 3.384, 8.67], [3.849, 1.694, 12.476], [7.29, 4.244, 8.976], [1.979, 2.104, 10.52], [0.412, 2.685, 6.687], [1.203, 8.597, 7.333], [1.874, 0.763, 8.311], [1.94, 2.366, 6.271], [7.609, 5.385, 10.131], [8.732, 5.23, 11.432], [10.326, 4.081, 6.122], [7.068, 9.426, 5.817], [8.041, 10.284, 8.417], [0.317, 2.795, 8.316], [6.041, 7.959, 9.599], [8.812, 8.805, 13.817], [9.375, 7.399, 7.368], [2.1, 6.208, 6.916], [9.219, 7.242, 5.75], [4.06, 9.236, 6.077], [2.875, 1.327, 7.122], [3.307, 9.421, 12.729], [3.12, 4.274, 8.342], [8.546, 5.795, 5.425], [8.798, 2.314, 10.786], [2.213, 6.09, 13.885], [1.636, 7.568, 6.144], [9.246, 3.685, 11.505], [5.764, 4.244, 8.317], [7.644, 2.849, 9.751], [3.228, 2.706, 11.359], [8.265, 1.59, 6.253], [4.564, 8.158, 9.044], [0.755, 6.942, 10.498], [4.401, 3.053, 10.273], [7.635, 10.155, 9.964], [0.289, 7.352, 5.217], [3.415, 0.221, 6.078], [10.066, 6.127, 11.199], [3.614, 8.879, 10.173], [9.588, 9.929, 8.081], [7.441, 5.734, 15.328], [4.528, 7.187, 12.029], [8.078, 9.007, 12.312], [7.849, 1.303, 7.831], [10.303, 8.498, 8.131], [2.657, 5.803, 8.391], [1.465, 5.939, 9.459], [7.112, 9.356, 7.449], [8.732, 4.411, 6.244], [4.313, 8.902, 7.628], [8.168, 8.371, 5.216], [0.945, 1.709, 9.348], [9.817, 7.532, 13.796], [0.042, 8.147, 9.68], [4.19, 2.051, 7.767], [7.878, 3.098, 5.751], [6.441, 9.966, 16.077], [0.097, 1.392, 15.829], [0.215, 6.165, 15.94], [2.632, 3.592, 18.088], [0.728, 4.274, 23.783], [4.219, 0.792, 20.142], [4.23, 4.274, 23.783], [0.729, 9.523, 23.784], [9.481, 1.865, 21.774], [7.774, 0.87, 16.421], [2.476, 7.838, 16.097], [7.729, 9.522, 23.783], [8.883, 5.355, 16.694], [4.02, 6.969, 17.194], [6.077, 8.436, 19.633], [4.231, 9.522, 23.784], [2.252, 8.813, 19.998], [5.98, 9.84, 21.964], [5.978, 1.867, 21.774], [9.481, 9.839, 21.963], [0.35, 8.218, 19.318], [5.715, 3.107, 15.499], [0.817, 7.731, 17.284], [2.479, 8.372, 23.354], [4.226, 7.082, 23.721], [4.208, 5.14, 20.143], [9.48, 3.123, 23.356], [9.48, 4.704, 18.63], [4.23, 5.708, 22.253], [7.732, 4.273, 23.784], [7.732, 7.081, 23.724], [4.231, 1.833, 23.731], [9.352, 6.667, 19.631], [2.479, 4.592, 21.965], [0.651, 5.812, 20.242], [5.601, 6.892, 18.531], [9.481, 4.587, 21.961], [5.98, 3.122, 23.357], [9.481, 8.372, 23.355], [9.565, 1.638, 18.4], [0.73, 7.081, 23.728], [4.231, 0.46, 22.258], [2.474, 7.118, 21.77], [8.117, 8.371, 19.744], [0.731, 1.832, 23.729], [6.172, 10.074, 18.297], [6.104, 4.624, 19.367], [3.185, 9.86, 16.208], [2.482, 1.87, 21.776], [2.407, 9.364, 18.104], [9.496, 3.106, 19.812], [2.48, 3.124, 23.358], [0.324, 4.621, 13.552], [0.991, 0.128, 20.124], [2.288, 4.807, 19.56], [5.981, 4.59, 21.966], [5.981, 7.116, 21.772], [6.053, 1.41, 19.543], [7.63, 5.761, 20.212], [1.006, 3.145, 19.98], [7.774, 0.494, 20.219], [7.731, 0.458, 22.256], [0.729, 5.709, 22.254], [1.834, 10.278, 14.853], [9.301, 7.115, 17.68], [7.73, 1.831, 23.726], [0.731, 0.46, 22.257], [4.166, 8.568, 20.155], [7.732, 5.707, 22.254], [9.483, 7.115, 21.772], [5.98, 8.373, 23.354], [2.481, 9.844, 21.967], [9.162, 1.89, 16.656], [6.22, 4.665, 15.939], [2.464, 1.61, 19.147], [4.899, 8.658, 16.466], [2.523, 3.49, 14.721], [9.005, 3.485, 16.128], [4.881, 0.119, 14.766], [0.468, 6.271, 14.188], [5.228, 2.929, 18.59], [7.413, 3.106, 19.896], [4.566, 5.34, 16.281], [2.394, 6.581, 18.403], [4.475, 0.168, 13.006], [10.481, 9.394, 16.558], [3.318, 1.113, 17.127], [5.906, 10.276, 12.054], [9.463, 10.02, 19.362], [7.594, 8.861, 14.913], [6.49, 7.174, 11.457], [3.727, 3.059, 16.308], [6.988, 4.778, 17.581], [7.816, 5.912, 12.524]]}, "structure_after_r2SCAN": {"cell_angstrom": [10.5, 10.5, 29.0], "elements": "Si O Si O O O O O O Si O O O O Si Si O Si O Si O O O O Si O Si Si O O Si O O Si Si Si O O O Si O Si O O O Si Si Si Si O O O O O O O O O O O Si Si O O Si O O Si O O O O Hf O O O O O O O O O O O Hf Hf Hf O Hf O O O O O Hf Hf O O Hf O Hf O O O Hf O O O O Hf Hf O O Hf O O O O Hf Hf O O Hf Hf O O Hf O O Hf O O O Hf Hf O O O Hf O Hf O Hf O Ge Ge Lu O O O O Ge O O O O Ge O O O Lu O Lu Lu O O", "tags": "1110101011001010111000011000011000001001101011011110011011100010000111001111212221121112122211122121222212112221222121112112111221111221122122221111111111111111111111", "positions_angstrom": [[3.315, 8.211, 11.64], [10.028, 1.382, 10.165], [1.907, 4.535, 13.489], [9.895, 1.526, 6.144], [8.084, 1.304, 11.86], [2.95, 8.216, 5.422], [2.596, 4.124, 12.062], [3.954, 6.67, 8.847], [9.588, 10.245, 13.907], [0.086, 10.649, 15.12], [7.539, 0.433, 5.376], [5.524, 9.154, 5.347], [1.799, 7.572, 11.549], [8.316, 4.594, 7.788], [7.359, 10.409, 11.514], [4.426, 3.384, 8.67], [3.722, 1.78, 12.464], [7.29, 4.232, 8.967], [1.939, 2.159, 10.495], [0.412, 2.685, 6.687], [1.203, 8.597, 7.333], [1.874, 0.763, 8.311], [1.94, 2.366, 6.271], [7.604, 5.367, 10.128], [8.748, 5.208, 11.417], [10.326, 4.081, 6.122], [7.068, 9.426, 5.817], [8.041, 10.284, 8.417], [0.317, 2.795, 8.316], [6.024, 7.97, 9.62], [8.699, 8.905, 13.749], [9.375, 7.399, 7.368], [2.1, 6.208, 6.916], [9.219, 7.242, 5.75], [4.06, 9.236, 6.077], [2.875, 1.327, 7.122], [3.276, 9.452, 12.729], [3.12, 4.274, 8.342], [8.546, 5.795, 5.425], [8.796, 2.296, 10.764], [2.141, 6.173, 13.849], [1.636, 7.568, 6.144], [9.277, 3.671, 11.453], [5.764, 4.244, 8.317], [7.632, 2.837, 9.742], [3.164, 2.793, 11.328], [8.265, 1.59, 6.253], [4.551, 8.163, 9.046], [0.748, 6.954, 10.486], [4.383, 3.091, 10.279], [7.584, 10.179, 9.942], [0.289, 7.352, 5.217], [3.415, 0.221, 6.078], [10.049, 6.142, 11.17], [3.602, 8.889, 10.173], [9.588, 9.929, 8.081], [7.19, 6.032, 15.133], [4.502, 7.21, 12.051], [7.944, 9.023, 12.256], [7.849, 1.303, 7.831], [10.303, 8.498, 8.131], [2.657, 5.803, 8.391], [1.465, 5.951, 9.456], [7.112, 9.356, 7.449], [8.732, 4.411, 6.244], [4.313, 8.902, 7.628], [8.168, 8.371, 5.216], [0.929, 1.701, 9.334], [9.754, 7.672, 13.735], [0.037, 8.163, 9.679], [4.19, 2.051, 7.767], [7.878, 3.098, 5.751], [6.265, 10.074, 15.957], [-0.193, 1.659, 15.592], [0.069, 6.306, 15.852], [2.4, 3.82, 17.929], [0.436, 4.53, 23.569], [3.943, 1.065, 19.933], [3.937, 4.53, 23.569], [0.437, 9.779, 23.57], [9.189, 2.121, 21.56], [7.533, 1.037, 16.262], [2.214, 8.079, 15.893], [7.437, 9.778, 23.569], [8.643, 5.61, 16.475], [3.744, 7.157, 16.967], [5.785, 8.621, 19.481], [3.938, 9.778, 23.569], [1.979, 9.043, 19.802], [5.688, 10.096, 21.75], [5.686, 2.123, 21.56], [9.188, 10.095, 21.749], [0.071, 8.455, 19.127], [5.567, 3.329, 15.274], [0.571, 7.983, 17.108], [2.186, 8.628, 23.14], [3.934, 7.338, 23.507], [3.923, 5.362, 19.939], [9.188, 3.379, 23.142], [9.188, 4.968, 18.422], [3.938, 5.964, 22.039], [7.439, 4.529, 23.57], [7.44, 7.337, 23.51], [3.939, 2.089, 23.516], [9.067, 6.923, 19.407], [2.187, 4.848, 21.751], [0.356, 6.055, 20.035], [5.275, 7.099, 18.367], [9.188, 4.843, 21.747], [5.688, 3.378, 23.143], [9.188, 8.628, 23.141], [9.283, 1.912, 18.186], [0.437, 7.337, 23.514], [3.939, 0.716, 22.044], [2.182, 7.374, 21.556], [7.834, 8.624, 19.534], [0.438, 2.088, 23.515], [5.902, 10.26, 18.125], [5.827, 4.883, 19.128], [2.988, 10.073, 16.036], [2.189, 2.126, 21.562], [2.159, 9.535, 17.906], [9.199, 3.374, 19.606], [2.187, 3.38, 23.144], [0.23, 4.749, 13.471], [0.703, 0.375, 19.908], [2.003, 5.06, 19.354], [5.689, 4.846, 21.752], [5.688, 7.372, 21.558], [5.78, 1.655, 19.317], [7.337, 6.018, 19.998], [0.698, 3.398, 19.772], [7.499, 0.757, 20.005], [7.439, 0.714, 22.042], [0.437, 5.965, 22.04], [1.626, 10.547, 14.713], [9.03, 7.382, 17.456], [7.437, 2.087, 23.512], [0.439, 0.716, 22.043], [3.892, 8.836, 20.01], [7.44, 5.963, 22.04], [9.191, 7.371, 21.558], [5.687, 8.629, 23.14], [2.188, 10.1, 21.752], [8.875, 2.126, 16.438], [6.005, 4.904, 15.712], [2.156, 1.857, 18.979], [4.669, 8.81, 16.295], [2.379, 3.558, 14.63], [8.67, 3.726, 15.94], [4.763, 0.3, 14.688], [0.397, 6.39, 14.113], [5.003, 3.167, 18.3], [7.118, 3.359, 19.683], [4.336, 5.529, 16.1], [2.131, 6.824, 18.221], [4.385, 0.265, 12.926], [10.256, 9.682, 16.422], [3.076, 1.291, 17.005], [5.823, 10.416, 11.996], [9.178, 10.272, 19.125], [7.486, 8.974, 14.848], [6.466, 7.105, 11.444], [3.615, 3.22, 16.227], [6.734, 5.07, 17.37], [7.833, 5.859, 12.524]]}, "run_times": ["melt and quench of 2 cells with the learned potential PET-MAD, 64 runs (166 atoms): 2,081 to 5,269 s each on 4 vCPUs (AMD EPYC, Intel Xeon).", "r²SCAN relaxation, 128 runs (166 atoms): 111 to 739 s each on 16 vCPUs (AMD EPYC, Intel Xeon).", "HSE06 single point, 4 runs (166 atoms): 415 to 2,049 s each on 16 vCPUs (AMD EPYC, Intel Xeon)."]}